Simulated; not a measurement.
{"formula": "ZnV3O8", "space_group": "Cm", "property": "magnetic ordering temperature, exchange couplings and magnons", "method": {"name": "r²SCAN+U (U = 1 eV on V) fit to collinear orders' energies, with a classical Monte Carlo", "program": "The DFT code and UppASD 6.0.2", "known_error": "On oxides and fluorides with a U it was mostly too low, and came within a quarter of the measured ordering temperature for 7 of 9 in our first test but only 1 of 11 in a second, where it gave 0.1 to 2 times the measured one, and it was far too high for a ferromagnetic iodide."}, "notes": ["These values belong to the calculated collinear order, which may well not be the real one, and another order would have others.", "The couplings are from the energies of collinear orders, with the relaxed crystal held. 10 runs were made, in cells of up to 24 atoms. The k-meshes have 64 to 80 points.", "The Curie–Weiss temperature is much rougher than an ordering temperature, and can have the wrong sign where couplings compete.", "A coupling's neighbours are the number of such pairs that an atom of its first site has, on average.", "With the same couplings, quantum spins S would have mean-field and Curie–Weiss temperatures (S + 1)/S times as large as these classical ones.", "With a U the couplings and magnons may still be too strong. Classical spins order too low, which can hide that in the temperature.", "An element's sites are numbered as they come in the structure.", "The remaining notes are on the crystal's structure and ground state.", "r²SCAN+U can choose the wrong magnetic order, or give one to a crystal that really has none.", "A U can give moments to a compound with one d electron that really has none, as it does the metal SrVO₃, and VO₂, whose ions really pair."], "caution": "The crystal's structure or ground state is in some doubt; see the notes after the results.", "values": {"curie_temperature_K": 46, "mean_field_temperature_K": 90, "curie_weiss_temperature_K": 90, "model_keeps_the_order": true, "magnon_bandwidth_meV": 82, "spin_wave_stiffness_meV_Å2": 103, "exchange_stiffness_pJ_per_m": 0.3, "mean_spins_with_what_they_induce_μB": {"V3": 1.0}, "chief_couplings": [{"pair": "V3–V3", "distance_Å": 3.66, "neighbours": 2, "J_meV": 8.9}, {"pair": "V3–V3", "distance_Å": 6.31, "neighbours": 4, "J_meV": 1.2}, {"pair": "V3–V3", "distance_Å": 6.48, "neighbours": 2, "J_meV": 0.15}, {"pair": "V3–V3", "distance_Å": 7.44, "neighbours": 4, "J_meV": 0.08}]}, "structure": {"cell": {"a": 12.074, "b": 3.658, "c": 6.478, "beta": 106.25}, "sites": [["Zn", "2a", 0, 0, 0], ["V", "2a", 0.101, 0, 0.5708], ["V", "2a", 0.2969, 0, 0.0177], ["V", "2a", 0.4005, 0, 0.5886], ["O", "2a", 0.0706, 0, 0.312], ["O", "2a", 0.1527, 0, 0.9408], ["O", "2a", 0.2511, 0, 0.6509], ["O", "2a", 0.339, 0, 0.3082], ["O", "2a", 0.4421, 0, 0.922], ["O", "2a", 0.566, 0, 0.6085], ["O", "2a", 0.8179, 0, 0.0102], ["O", "2a", 0.9429, 0, 0.6265]], "relaxed_in": "r²SCAN+U (U = 1 eV on V)", "starting_structure": "a calculated one from the Alexandria database"}, "ground_state": {"method": "r²SCAN+U", "program": "dft", "energy_above_hull_meV_per_atom": 62, "magnetic_order": "ferromagnetic", "kind_of_order_is_decided_in_this_method": false}, "notes_on_the_results": {"notes": ["They are fitted to E = −Σ J e·e over pairs of unit vectors, so a positive J favours parallel spins. There are 4 couplings, out to 7.4 Å, which take in those of longer bonds. The fit has no separate term for one bond within that reach. The fit misses the energies by 0.12 meV per spin, where those energies span 21 meV per spin.", "All of one atom's couplings add up to: V3 +23.2 meV.", "In the model this order is stable against every small turn, so no spiral, canting or other order lies lower.", "The magnons are from linear spin-wave theory without anisotropy. Their stiffness is the geometric mean of three principal values that run from 24 to 260 meV Å².", "The remaining notes are on the crystal's structure and ground state.", "The crystal lies 62 meV per atom above another structure of this formula, a measured one (COD 1525827) in space group Iba2.", "The magnetic order is undecided, since the lowest states are too close to rank with confidence."]}, "run_times": {"this_property": ["r²SCAN+U single point, 10 runs (24 atoms, spin-polarised): from 15 s to 95 s (both of those: 80 k-points) on 16 vCPUs, summing to 5.4 min.", "UppASD, classical Heisenberg Monte Carlo temperature scan with the model's ground state and spin waves (1 spin and 6 couplings per cell, supercells of some thousands of spins): 17 s on 16 vCPUs (Intel Xeon).", "Together these used 91 vCPU-minutes."]}}